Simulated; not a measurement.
{"formula": "Cs4SrH6", "space_group": "R-3c", "property": "refractive index and optical absorption", "method": {"name": "r²SCAN+rVV10 by independent particles, moved to HSE06's gap, without excitons, local fields, phonons or spin–orbit coupling", "program": "dft", "known_error": "In our tests on 54 crystals with direct gaps over 1.2 eV, it missed the refractive index measured below the gap by 3% on average, while Abbe numbers were about a quarter too high, and absorption near the edge was often only half the measured."}, "notes": ["The onsets share the error of HSE06's gap. In our tests on 150 semiconductors to which it gave 1 to 4 eV, HSE06 missed the measured gap by 0.3 eV on average, and was up to about 1 eV too narrow in ionic ones.", "The remaining notes are on the crystal's structure and ground state.", "The gap in r²SCAN+rVV10 is typically 20 to 30% too narrow, by our tests."], "values": {"refractive_index_at_long_wavelengths": 1.71, "electronic_permittivity": 2.92, "refractive_index_at_589_nm": 1.76, "refractive_index_at_589_nm_by_polarisation": {"across c": 1.76, "along c": 1.77}, "birefringence_at_long_wavelengths": 0.014, "birefringence_at_589_nm": 0.016, "abbe_number": 18, "onset_of_direct_absorption_at_1_per_μm_eV": 4.03, "onset_above_band_gap_eV": 0.05, "onset_of_direct_absorption_at_10_per_μm_eV": 4.27, "direct_absorption_at_589_nm_per_μm": 0, "efficiency_of_an_ideal_solar_cell_0.5_μm_thick_by_direct_absorption_percent": 0.0}, "structure": {"cell": {"a": 11.797, "c": 14.938}, "sites": [["Cs", "6a", 0, 0, 0.25], ["Cs", "18e", 0.3604, 0, 0.25], ["Sr", "6b", 0, 0, 0], ["H", "36f", 0.0198, 0.1783, 0.4029]], "relaxed_in": "r²SCAN+rVV10", "starting_structure": "a calculated one from the Alexandria database"}, "ground_state": {"method": "r²SCAN+rVV10", "program": "dft", "energy_above_hull_meV_per_atom": 34, "magnetic_order": "none"}, "notes_on_the_results": {"notes": ["Every transition is moved up by 0.68 eV, which makes the least direct gap 4.03 eV, as in HSE06. The band gap in HSE06 is 3.99 eV, and without phonons nothing is absorbed between the two.", "The transition across r²SCAN+rVV10's least direct gap, at Γ, is weak: its Kane energy 2|p|²/m is 0.40 eV, as a mean over polarisations (0.00 across c and 1.2 along c). The first transition at that point whose mean Kane energy is 1 eV or more lies 0.63 eV higher.", "The polarisations' onsets lie close together: their spread, from where one reaches 1 per μm to where all do, is 0.07 eV.", "Up to 11 eV, the mean ε₂, smoothed by 0.1 eV, has peaks of 2.6 at 4.8 eV, 2.4 at 5.6 eV and 3.1 at 7.1 eV."]}, "run_times": {"this_property": ["HSE06 single point with band energies (22 atoms, 3×3×3 k-mesh, bands at 4 k-points): 23 s on 16 vCPUs (AMD EPYC).", "r²SCAN+rVV10 single point with independent-particle optics (22 atoms, 32 k-points, 169 bands, k·p interpolation between the k-points): 85 s on 4 vCPUs (Intel Xeon).", "r²SCAN+rVV10 single point with independent-particle optics (22 atoms, 32 k-points, 1 k-point for the optics, 56 empty bands): 24 s on 4 vCPUs (Intel Xeon).", "Together these used 13 vCPU-minutes."]}}